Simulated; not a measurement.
{"formula": "Zr2TiNi2Pd2As4", "space_group": "Pm", "property": "band gap", "method": {"name": "HSE06, without phonons or spin–orbit coupling", "program": "dft", "known_error": "In our tests HSE06 closed several narrow gaps, of up to 0.3 eV, and an optical one of 0.75 eV. A zero can also be false where the real crystal has a lower symmetry."}, "values": {"band_gap_eV": 0.0}, "structure": {"cell": {"a": 6.414, "b": 3.827, "c": 7.469, "beta": 90.97}, "sites": [["Zr", "1a", 0, 0, 0], ["Zr", "1b", 0.4458, 0.5, 0.4978], ["Ti", "1a", 0.5055, 0, 0.8626], ["Ni", "1a", 0.1176, 0, 0.6313], ["Ni", "1b", 0.8339, 0.5, 0.7361], ["Pd", "1a", 0.6082, 0, 0.2481], ["Pd", "1b", 0.3195, 0.5, 0.1229], ["As", "1a", 0.1846, 0, 0.3239], ["As", "1a", 0.7439, 0, 0.573], ["As", "1b", 0.2131, 0.5, 0.7965], ["As", "1b", 0.7131, 0.5, 0.0383]], "relaxed_in": "r²SCAN", "starting_structure": "a calculated one from the Open Quantum Materials Database"}, "ground_state": {"method": "r²SCAN", "program": "dft", "energy_above_hull_meV_per_atom": 32, "band_gap_eV": 0.0, "magnetic_order": "none"}, "notes_on_the_results": {"notes": ["The valence and conduction bands overlap, by at least 0.64 eV."]}, "run_times": {"this_property": ["HSE06 single point with band energies (11 atoms, 105 k-points, bands at 16 k-points): 42 s on 16 vCPUs (AMD EPYC)."]}}